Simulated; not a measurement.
{"formula": "Bi4Ti3O12", "space_group": "Pc", "property": "point defect", "of": {"defect": "interstitial O"}, "method": {"name": "HSE06 supercell at one k-point, with the atoms held where r²SCAN left them after a search in PBEsol, and corrected for its size", "program": "VASP 6.6.1, with our DFT code for the band gap and the permittivities, and pydefect 0.10.1 for the correction", "known_error": "This sort of defect wasn't checked systematically, but donors' levels deeper than 0.1 eV were 0.3 eV from measured ones on average, and anion vacancies' 0.5 eV."}, "notes": ["Charges from 0 to −2 were calculated, in a supercell of 152 atoms whose images lie 10.9 Å apart. There, at one mean-value k-point, away from Γ, VASP relaxed nine defect structures with PBEsol, and then, with r²SCAN, the best at each charge that the defect held. A relaxation stops, often at its first step in the second functional, once it is predicted to gain under 4 meV more in the first or 8 meV in the second, and that gain is counted. One that runs out of steps may have up to 50 meV left. The size correction (after Kumagai and Oba) uses a static permittivity of 51 to 102 by axis.", "Only its likeliest places were calculated, so a lower one may have been missed. Only the nearest neighbours are listed, so longer bonds may be left out.", "In such a compound of Bi and Ti, HSE06's gap may be too wide as well as too narrow, and the levels' depths err with it.", "The remaining notes are on the crystal's structure and ground state.", "With spin–orbit coupling a gap in r²SCAN is usually too narrow, so it needn't be nearer the real one than the gap without."], "caution": "Some of these results are doubtful; see the notes after them.", "structure": {"cell": {"a": 16.789, "b": 5.41, "c": 5.464, "beta": 99.33}, "sites": [["Bi", "2a", 0, 0.227, 0], ["Bi", "2a", 0.154, 0.2712, 0.5815], ["Bi", "2a", 0.4459, 0.2464, 0.7437], ["Bi", "2a", 0.7114, 0.25, 0.8803], ["Ti", "2a", 0.3225, 0.2508, 0.2317], ["Ti", "2a", 0.5814, 0.2524, 0.3573], ["Ti", "2a", 0.8346, 0.252, 0.49], ["O", "2a", 0.0782, 0.4896, 0.8176], ["O", "2a", 0.0784, 0.01, 0.3177], ["O", "2a", 0.2183, 0.3041, 0.1861], ["O", "2a", 0.3347, 0.0352, 0.5378], ["O", "2a", 0.3584, 0.4838, 1.0006], ["O", "2a", 0.4656, 0.1856, 0.348], ["O", "2a", 0.5661, 0.4633, 0.6677], ["O", "2a", 0.6004, 0.0267, 0.1244], ["O", "2a", 0.6983, 0.3229, 0.4671], ["O", "2a", 0.8001, 0.0282, 0.2177], ["O", "2a", 0.8276, 0.4515, 0.8026], ["O", "2a", 0.9397, 0.191, 0.5527]], "relaxed_in": "r²SCAN", "starting_structure": "a calculated one from the Materials Project"}, "values": {"host_band_gap_eV": 3.83, "stable_charges": [0, -2], "further_charges_may_be_stable": true, "transition_levels": [{"charges": "0/-2", "above_valence_band_eV": 1.99, "below_conduction_band_eV": 1.84}]}, "ground_state": {"method": "r²SCAN", "program": "our DFT code", "energy_above_hull_meV_per_atom": 0, "magnetic_order": "none"}, "notes_on_the_results": {"notes": ["VASP then ran HSE06 on three of the defect's structures and on the perfect cell, with the atoms held. Those are the states that were stable in r²SCAN or might become so, and the hybrid hasn't tested any other charge. The valence-band top is the perfect cell's highest level, moved by r²SCAN's step from its k-point to the true top, and the gap of 3.8 eV is HSE06's by our DFT code. These values leave out spin–orbit coupling, which narrows the ground state's gap by 0.13 eV.", "As the Fermi level rises through the gap, the defect's charge goes from 0 to −2. (0/−2) lies 1.99 eV above the valence-band top and 1.84 eV below the conduction-band bottom. It takes more than one electron at once (negative U), and there the charge −1 lies 0.35 eV higher. No positive state was found to be stable in the gap.", "Counting from the valence-band top, the study from r²SCAN's energies, in the same gap, has (0/−2) at 1.86 eV.", "At a charge of −2, it has 2 Ti at 1.92 to 2.11 Å and 1 O at 2.29 Å, and 2 O atoms have moved 0.7 to 0.9 Å off their sites. At a charge of 0, it has 1 O at 1.45 Å.", "At a charge of 0, HSE06 leaves a force of 0.8 eV/Å, net of any in the perfect cell, on an atom, so that state might gain up to some tenths of an eV by relaxing.", "No run was made at a positive charge, since the search stops where PBEsol shows no level of the defect's own for more holes, so such a state isn't ruled out.", "The remaining notes are on the crystal's structure and ground state.", "The ground state's band edges weren't searched for again with spin–orbit coupling, so its gap with that may be too wide.", "Without spin–orbit coupling, a wide gap in r²SCAN of an oxide of Bi is typically within about 10% of the measured edge of absorption."]}, "run_times": {"this_property": ["Our DFT code, r²SCAN single point (38 atoms, 24 k-points): 41 s on 4 vCPUs (AMD EPYC).", "Our DFT code, HSE06 single point with band energies (38 atoms, 30 k-points, bands at 4 k-points): 5.2 min on 32 vCPUs (AMD EPYC).", "Our DFT code, r²SCAN single point with band energies (38 atoms, 50 k-points, bands at 4 k-points): 23 s on 16 vCPUs (AMD EPYC).", "Our DFT code, r²SCAN DFPT Γ-point phonons, permittivity and Born charges with their ground state (38 atoms, 40 k-points, further k-points of its own for the field's response): 6.8 min on 16 vCPUs (AMD EPYC).", "Our DFT code, r²SCAN DFPT Γ-point phonons with their ground state (38 atoms, 120 k-points): 25 min on 16 vCPUs (AMD EPYC).", "pydefect, finite-size charge corrections, 8 runs: 2 to 4 s each on 4 vCPUs, summing to 25 s.", "Its runs, timed or not, include those on the perfect crystal, and the semilocal search for the defect's structures."]}}